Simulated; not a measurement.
{"material": "amorphous Hf₀.₅Zr₀.₅O₁.₇₁N₀.₁₉ on 4H-SiC", "family": "amorphous insulators on GaN and silicon carbide", "design": {"channel": "4H-SiC", "host": "Zr", "guest": "Hf", "share": 0.5, "nitrogen": 0.1}, "what": "one periodic stack of amorphous Hf₀.₅Zr₀.₅O₁.₇₁N₀.₁₉ and 4H-SiC(0001), with two interfaces", "formula": "Hf16Zr16C120H24N8O64Si120", "method": "Quenched from the melt with the learned potential PET-MAD, and partly relaxed in r²SCAN with the channel's inner planes held. The barriers use this stack's line-up, HSE06 edges for the channel, and dielectric-dependent PBE0 edges for the vibrating glass. The channel is two mirrored halves, whose backs are capped with hydrogen and face each other across a gap.", "check_against_measurements": {"summary": "Barriers for holes were compared with 18 photoemission values from three groups, mostly of simple oxides on GaN. A change of insulator within one group's values was 0.63 eV off, against 1.03 eV for predicting no change, but among the metal oxides alone it was hardly better than predicting no change. Barriers for electrons failed the same check (1.6 eV off, no better than no change), and oxynitrides, the interface's own dipole and the other properties are unchecked.", "properties": {"barrier for holes": {"bar": "missed, with an error in a change of 0.63 eV, where 0.5 was allowed and predicting no change gives 1.03", "least_change_taken_as_resolved": "0.65 eV"}}, "failed": {"barrier for electrons": "an error in a change of 1.63 eV, against a bar of 0.50 and 1.60 for predicting no change"}}, "known_limit": "Against 12 measured cases on GaN and SiC, ten of this method's conduction edges were within about 0.8 eV, as often high as low. MgO's was about 3 eV too low, and that of an oxide of Al and Ti 1.5 eV too high. So a change in the barrier for electrons between insulators was no better than predicting none.", "caveats": ["By our own rule, a cell is partly crystallised if its cations' strongest Bragg peak is over half a perfect crystal's. Glassy ones have 0.15 to 0.4 of it, and some lie between.", "The hybrid's gaps of these glasses can miss those of real films by about 2 eV either way. Silica's is 9.9 eV against a measured 8.9 (Afanas'ev and Stesmans, 2000), and MgO's barriers on GaN are 2.3 eV for holes and 0.1 for electrons, against a measured 1.2 and 2.8 (Supardan and colleagues, 2019)."], "against_photoemission": "This very pair wasn't compared. In the check's Al₂Hf₂O₇ on 4H-SiC, the insulator's conduction edge over the channel's valence edge is 0.24 eV below one group's measured value, and the barrier for holes is 1.01 eV above one group's measured value. In the check's HfO₂ on 4H-SiC, the insulator's conduction edge over the channel's valence edge is 0.23 eV above one group's measured value, and the barrier for holes is 0.57 eV above one group's measured value. Nitrogen moves the valence edge, and this design may miss by another amount.", "quench_ps": 13.8, "partly_crystallised": false, "strongest_bragg_peak_of_the_cations": 0.436, "barriers_ev": {"electrons": 0.022, "holes": 1.72}, "r2scan_gap_at_one_k_point_ev": 2.014, "largest_force_left_ev_angstrom": 0.092, "structure_from_learned_potential": {"lattice_angstrom": [[9.228, 5.328, 0.0], [-9.228, 5.328, 0.0], [0.0, 0.0, 43.656]], "sites_fractional": [["Si", 0.0023, 0.5054, 0.6272], ["Si", 0.169, 0.8388, 0.6264], ["Si", 0.0012, 0.0055, 0.6286], ["Si", 0.17, 0.3392, 0.6271], ["Si", 0.336, 0.6703, 0.6276], ["Si", 0.3379, 0.1717, 0.6283], ["Si", 0.5005, 0.5042, 0.6275], ["Si", 0.6696, 0.841, 0.6297], ["Si", 0.5009, 0.0023, 0.6288], ["Si", 0.6701, 0.3421, 0.6276], ["Si", 0.8365, 0.673, 0.6267], ["Si", 0.8365, 0.1708, 0.6272], ["C", 0.169, 0.6705, 0.6133], ["C", 0.3371, 0.0053, 0.6132], ["C", 0.1699, 0.1706, 0.6143], ["C", 0.3354, 0.5045, 0.6128], ["C", 0.5029, 0.8376, 0.6139], ["C", 0.5025, 0.3378, 0.6134], ["C", 0.6679, 0.6731, 0.6144], ["C", 0.8345, 0.0036, 0.6136], ["C", 0.6682, 0.1716, 0.6143], ["C", 0.8359, 0.5047, 0.6128], ["C", 0.0025, 0.8399, 0.6131], ["C", 0.0016, 0.3375, 0.6132], ["Si", 0.1671, 0.6671, 0.57], ["Si", 0.3343, 0.0012, 0.5701], ["Si", 0.1672, 0.167, 0.5705], ["Si", 0.3337, 0.5008, 0.5699], ["Si", 0.5008, 0.8341, 0.5704], ["Si", 0.5003, 0.3338, 0.5701], ["Si", 0.6666, 0.6682, 0.5705], ["Si", 0.8331, 0.0001, 0.5703], ["Si", 0.6665, 0.1673, 0.5705], ["Si", 0.8336, 0.5004, 0.5698], ["Si", 0.0004, 0.8348, 0.57], ["Si", 0.0001, 0.3339, 0.57], ["C", 0.1667, 0.5, 0.5558], ["C", 0.3333, 0.8333, 0.5558], ["C", 0.1667, 1.0, 0.5558], ["C", 0.3333, 0.3333, 0.5558], ["C", 0.5, 0.6667, 0.5558], ["C", 0.5, 0.1667, 0.5558], ["C", 0.6667, 0.5, 0.5558], ["C", 0.8333, 0.8333, 0.5558], ["C", 0.6667, 1.0, 0.5558], ["C", 0.8333, 0.3333, 0.5558], ["C", 0.0, 0.6667, 0.5558], ["C", 0.0, 0.1667, 0.5558], ["Si", 0.1667, 0.5, 0.5124], ["Si", 0.3333, 0.8333, 0.5124], ["Si", 0.1667, 1.0, 0.5124], ["Si", 0.3333, 0.3333, 0.5124], ["Si", 0.5, 0.6667, 0.5124], ["Si", 0.5, 0.1667, 0.5124], ["Si", 0.6667, 0.5, 0.5124], ["Si", 0.8333, 0.8333, 0.5124], ["Si", 0.6667, 1.0, 0.5124], ["Si", 0.8333, 0.3333, 0.5124], ["Si", 0.0, 0.6667, 0.5124], ["Si", 0.0, 0.1667, 0.5124], ["C", 0.1667, 0.6667, 0.4979], ["C", 0.3333, 0.0, 0.4979], ["C", 0.1667, 0.1667, 0.4979], ["C", 0.3333, 0.5, 0.4979], ["C", 0.5, 0.8333, 0.4979], ["C", 0.5, 0.3333, 0.4979], ["C", 0.6667, 0.6667, 0.4979], ["C", 0.8333, 0.0, 0.4979], ["C", 0.6667, 0.1667, 0.4979], ["C", 0.8333, 0.5, 0.4979], ["C", 0.0, 0.8333, 0.4979], ["C", 0.0, 0.3333, 0.4979], ["Si", 0.1667, 0.6667, 0.4547], ["Si", 0.3333, 0.0, 0.4547], ["Si", 0.1667, 0.1667, 0.4547], ["Si", 0.3333, 0.5, 0.4547], ["Si", 0.5, 0.8333, 0.4547], ["Si", 0.5, 0.3333, 0.4547], ["Si", 0.6667, 0.6667, 0.4547], ["Si", 0.8333, 0.0, 0.4547], ["Si", 0.6667, 0.1667, 0.4547], ["Si", 0.8333, 0.5, 0.4547], ["Si", 0.0, 0.8333, 0.4547], ["Si", 0.0, 0.3333, 0.4547], ["C", 1.0, 0.5, 0.4404], ["C", 0.1667, 0.8333, 0.4404], ["C", 0.0, 0.0, 0.4404], ["C", 0.1667, 0.3333, 0.4404], ["C", 0.3333, 0.6667, 0.4404], ["C", 0.3333, 0.1667, 0.4404], ["C", 0.5, 0.5, 0.4404], ["C", 0.6667, 0.8333, 0.4404], ["C", 0.5, 1.0, 0.4404], ["C", 0.6667, 0.3333, 0.4404], ["C", 0.8333, 0.6667, 0.4404], ["C", 0.8333, 0.1667, 0.4404], ["Si", 1.0, 0.5, 0.397], ["Si", 0.1667, 0.8333, 0.397], ["Si", 0.0, 0.0, 0.397], ["Si", 0.1667, 0.3333, 0.397], ["Si", 0.3333, 0.6667, 0.397], ["Si", 0.3333, 0.1667, 0.397], ["Si", 0.5, 0.5, 0.397], ["Si", 0.6667, 0.8333, 0.397], ["Si", 0.5, 1.0, 0.397], ["Si", 0.6667, 0.3333, 0.397], ["Si", 0.8333, 0.6667, 0.397], ["Si", 0.8333, 0.1667, 0.397], ["C", 0.1667, 0.6667, 0.3826], ["C", 0.3333, 0.0, 0.3826], ["C", 0.1667, 0.1667, 0.3826], ["C", 0.3333, 0.5, 0.3826], ["C", 0.5, 0.8333, 0.3826], ["C", 0.5, 0.3333, 0.3826], ["C", 0.6667, 0.6667, 0.3826], ["C", 0.8333, 0.0, 0.3826], ["C", 0.6667, 0.1667, 0.3826], ["C", 0.8333, 0.5, 0.3826], ["C", 0.0, 0.8333, 0.3826], ["C", 0.0, 0.3333, 0.3826], ["H", 0.1667, 0.6667, 0.3581], ["H", 0.3333, 0.0, 0.3581], ["H", 0.1667, 0.1667, 0.3581], ["H", 0.3333, 0.5, 0.3581], ["H", 0.5, 0.8333, 0.3581], ["H", 0.5, 0.3333, 0.3581], ["H", 0.6667, 0.6667, 0.3581], ["H", 0.8333, 0.0, 0.3581], ["H", 0.6667, 0.1667, 0.3581], ["H", 0.8333, 0.5, 0.3581], ["H", 0.0, 0.8333, 0.3581], ["H", 0.0, 0.3333, 0.3581], ["Si", 0.9972, 0.5009, 0.9977], ["Si", 0.1608, 0.8303, 0.0011], ["Si", 0.9981, 0.9989, 0.0002], ["Si", 0.1626, 0.3339, 0.9999], ["Si", 0.3286, 0.6636, 0.9998], ["Si", 0.3314, 0.1678, 0.0009], ["Si", 0.4957, 0.5014, 0.0001], ["Si", 0.6661, 0.8346, 0.9998], ["Si", 0.496, 0.9961, 0.9996], ["Si", 0.6631, 0.3358, 0.9957], ["Si", 0.8313, 0.6657, 0.999], ["Si", 0.8312, 0.1671, 0.9988], ["C", 0.1633, 0.665, 0.0139], ["C", 0.3302, 0.9986, 0.0138], ["C", 0.1643, 0.1671, 0.0139], ["C", 0.3291, 0.4996, 0.0147], ["C", 0.4964, 0.8308, 0.014], ["C", 0.4976, 0.3341, 0.0141], ["C", 0.6654, 0.667, 0.0136], ["C", 0.8325, 0.0014, 0.0145], ["C", 0.6628, 0.1663, 0.0121], ["C", 0.8314, 0.4991, 0.0128], ["C", 0.9969, 0.8324, 0.0146], ["C", 0.9963, 0.3347, 0.0134], ["Si", 0.1657, 0.6658, 0.0575], ["Si", 0.3332, 0.9999, 0.0576], ["Si", 0.1663, 0.1671, 0.0575], ["Si", 0.3326, 0.4999, 0.0577], ["Si", 0.4995, 0.8329, 0.0575], ["Si", 0.5001, 0.3337, 0.0572], ["Si", 0.6667, 0.6666, 0.0573], ["Si", 0.8333, 0.0004, 0.0575], ["Si", 0.6661, 0.1669, 0.0565], ["Si", 0.8328, 0.4993, 0.0566], ["Si", 0.9991, 0.8329, 0.0578], ["Si", 0.999, 0.3338, 0.0571], ["C", 0.1667, 0.5, 0.072], ["C", 0.3333, 0.8333, 0.072], ["C", 0.1667, 1.0, 0.072], ["C", 0.3333, 0.3333, 0.072], ["C", 0.5, 0.6667, 0.072], ["C", 0.5, 0.1667, 0.072], ["C", 0.6667, 0.5, 0.072], ["C", 0.8333, 0.8333, 0.072], ["C", 0.6667, 1.0, 0.072], ["C", 0.8333, 0.3333, 0.072], ["C", 0.0, 0.6667, 0.072], ["C", 0.0, 0.1667, 0.072], ["Si", 0.1667, 0.5, 0.1153], ["Si", 0.3333, 0.8333, 0.1153], ["Si", 0.1667, 1.0, 0.1153], ["Si", 0.3333, 0.3333, 0.1153], ["Si", 0.5, 0.6667, 0.1153], ["Si", 0.5, 0.1667, 0.1153], ["Si", 0.6667, 0.5, 0.1153], ["Si", 0.8333, 0.8333, 0.1153], ["Si", 0.6667, 1.0, 0.1153], ["Si", 0.8333, 0.3333, 0.1153], ["Si", 0.0, 0.6667, 0.1153], ["Si", 0.0, 0.1667, 0.1153], ["C", 0.1667, 0.6667, 0.1298], ["C", 0.3333, 0.0, 0.1298], ["C", 0.1667, 0.1667, 0.1298], ["C", 0.3333, 0.5, 0.1298], ["C", 0.5, 0.8333, 0.1298], ["C", 0.5, 0.3333, 0.1298], ["C", 0.6667, 0.6667, 0.1298], ["C", 0.8333, 0.0, 0.1298], ["C", 0.6667, 0.1667, 0.1298], ["C", 0.8333, 0.5, 0.1298], ["C", 0.0, 0.8333, 0.1298], ["C", 0.0, 0.3333, 0.1298], ["Si", 0.1667, 0.6667, 0.173], ["Si", 0.3333, 0.0, 0.173], ["Si", 0.1667, 0.1667, 0.173], ["Si", 0.3333, 0.5, 0.173], ["Si", 0.5, 0.8333, 0.173], ["Si", 0.5, 0.3333, 0.173], ["Si", 0.6667, 0.6667, 0.173], ["Si", 0.8333, 0.0, 0.173], ["Si", 0.6667, 0.1667, 0.173], ["Si", 0.8333, 0.5, 0.173], ["Si", 0.0, 0.8333, 0.173], ["Si", 0.0, 0.3333, 0.173], ["C", 1.0, 0.5, 0.1873], ["C", 0.1667, 0.8333, 0.1873], ["C", 0.0, 0.0, 0.1873], ["C", 0.1667, 0.3333, 0.1873], ["C", 0.3333, 0.6667, 0.1873], ["C", 0.3333, 0.1667, 0.1873], ["C", 0.5, 0.5, 0.1873], ["C", 0.6667, 0.8333, 0.1873], ["C", 0.5, 1.0, 0.1873], ["C", 0.6667, 0.3333, 0.1873], ["C", 0.8333, 0.6667, 0.1873], ["C", 0.8333, 0.1667, 0.1873], ["Si", 1.0, 0.5, 0.2307], ["Si", 0.1667, 0.8333, 0.2307], ["Si", 0.0, 0.0, 0.2307], ["Si", 0.1667, 0.3333, 0.2307], ["Si", 0.3333, 0.6667, 0.2307], ["Si", 0.3333, 0.1667, 0.2307], ["Si", 0.5, 0.5, 0.2307], ["Si", 0.6667, 0.8333, 0.2307], ["Si", 0.5, 1.0, 0.2307], ["Si", 0.6667, 0.3333, 0.2307], ["Si", 0.8333, 0.6667, 0.2307], ["Si", 0.8333, 0.1667, 0.2307], ["C", 0.1667, 0.6667, 0.2451], ["C", 0.3333, 0.0, 0.2451], ["C", 0.1667, 0.1667, 0.2451], ["C", 0.3333, 0.5, 0.2451], ["C", 0.5, 0.8333, 0.2451], ["C", 0.5, 0.3333, 0.2451], ["C", 0.6667, 0.6667, 0.2451], ["C", 0.8333, 0.0, 0.2451], ["C", 0.6667, 0.1667, 0.2451], ["C", 0.8333, 0.5, 0.2451], ["C", 0.0, 0.8333, 0.2451], ["C", 0.0, 0.3333, 0.2451], ["H", 0.1667, 0.6667, 0.2697], ["H", 0.3333, 0.0, 0.2697], ["H", 0.1667, 0.1667, 0.2697], ["H", 0.3333, 0.5, 0.2697], ["H", 0.5, 0.8333, 0.2697], ["H", 0.5, 0.3333, 0.2697], ["H", 0.6667, 0.6667, 0.2697], ["H", 0.8333, 0.0, 0.2697], ["H", 0.6667, 0.1667, 0.2697], ["H", 0.8333, 0.5, 0.2697], ["H", 0.0, 0.8333, 0.2697], ["H", 0.0, 0.3333, 0.2697], ["N", 0.6683, 0.8461, 0.9607], ["Hf", 0.2544, 0.1767, 0.7588], ["O", 0.956, 0.9007, 0.8375], ["O", 0.3486, 0.6362, 0.9048], ["Zr", 0.0953, 0.4221, 0.6971], ["O", 0.5554, 0.5022, 0.777], ["O", 0.3501, 0.9491, 0.8424], ["O", 0.1995, 0.0224, 0.7277], ["N", 0.5019, 0.0, 0.6689], ["O", 0.9846, 0.2898, 0.898], ["N", 0.7093, 0.0756, 0.7265], ["N", 0.4096, 0.1648, 0.781], ["O", 0.0386, 0.7161, 0.7179], ["O", 0.4104, 0.9125, 0.9032], ["Hf", 0.6802, 0.6858, 0.754], ["O", 0.9651, 0.0215, 0.8972], ["O", 0.8678, 0.863, 0.7266], ["O", 0.839, 0.1633, 0.961], ["Zr", 0.7071, 0.5166, 0.869], ["N", 0.1526, 0.7888, 0.7824], ["O", 0.4703, 0.8939, 0.7863], ["Hf", 0.902, 0.0101, 0.8053], ["O", 0.4928, 0.493, 0.6646], ["O", 0.9884, 0.0118, 0.6658], ["Hf", 0.8698, 0.2683, 0.7531], ["O", 0.5221, 0.3312, 0.8421], ["O", 0.4712, 0.9698, 0.9609], ["O", 0.2384, 0.1111, 0.8529], ["O", 0.381, 0.8801, 0.7261], ["O", 0.48, 0.5, 0.9629], ["O", 0.9826, 0.4381, 0.835], ["Hf", 0.5269, 0.911, 0.8308], ["O", 0.5413, 0.7145, 0.7282], ["Zr", 0.4977, 0.8134, 0.9341], ["Hf", 0.6752, 0.1784, 0.6909], ["N", 0.0843, 0.0164, 0.7846], ["O", 0.1498, 0.8597, 0.9049], ["O", 0.5334, 0.4633, 0.897], ["O", 0.0886, 0.733, 0.8421], ["Hf", 0.4845, 0.8027, 0.696], ["O", 0.0029, 0.5089, 0.6652], ["O", 0.7481, 0.859, 0.7809], ["O", 0.8504, 0.6944, 0.8934], ["Hf", 0.8468, 0.0087, 0.9385], ["Zr", 0.7978, 0.8492, 0.872], ["O", 0.0172, 0.4775, 0.7746], ["Zr", 0.4915, 0.371, 0.6988], ["Zr", 0.8516, 0.2763, 0.8649], ["O", 0.8508, 0.6751, 0.9616], ["Hf", 0.1585, 0.9357, 0.8219], ["O", 0.2839, 0.5661, 0.791], ["O", 0.5073, 0.1826, 0.716], ["O", 0.1568, 0.3429, 0.9625], ["O", 0.1793, 0.8517, 0.6635], ["Zr", 0.3139, 0.9897, 0.9347], ["O", 0.8744, 0.3795, 0.7138], ["O", 0.6213, 0.6563, 0.8565], ["Hf", 0.4939, 0.3513, 0.9383], ["O", 0.1543, 0.8276, 0.9625], ["O", 0.9959, 0.9949, 0.9624], ["O", 0.7272, 0.9412, 0.8378], ["O", 0.7531, 0.3681, 0.8843], ["Zr", 0.987, 0.6822, 0.9304], ["O", 0.8613, 0.6635, 0.7715], ["O", 0.0839, 0.59, 0.9021], ["N", 0.6522, 0.3453, 0.9575], ["O", 0.3433, 0.6719, 0.6652], ["O", 0.6704, 0.8575, 0.6683], ["O", 0.6805, 0.8975, 0.903], ["Hf", 0.8713, 0.566, 0.6968], ["O", 0.7741, 0.5174, 0.8246], ["O", 0.3306, 0.1622, 0.9623], ["O", 0.6838, 0.5277, 0.7179], ["O", 0.3376, 0.3356, 0.7272], ["O", 0.845, 0.672, 0.6634], ["Zr", 0.8707, 0.02, 0.7007], ["O", 0.2559, 0.3652, 0.9025], ["Zr", 0.1239, 0.2012, 0.8749], ["Zr", 0.1168, 0.3942, 0.8105], ["O", 0.9852, 0.1898, 0.8407], ["O", 0.9874, 0.2151, 0.7826], ["O", 0.3901, 0.7231, 0.8507], ["O", 0.6769, 0.3537, 0.6661], ["O", 0.0142, 0.5183, 0.959], ["Zr", 0.1556, 0.4658, 0.9292], ["O", 0.1711, 0.3536, 0.6641], ["O", 0.3516, 0.1742, 0.6665], ["O", 0.6269, 0.1198, 0.8509], ["N", 0.6997, 0.2558, 0.7769], ["Zr", 0.5928, 0.3624, 0.7972], ["O", 0.2593, 0.3992, 0.8437], ["O", 0.4054, 0.1693, 0.9067], ["O", 0.0074, 0.2235, 0.7193], ["Hf", 0.0291, 0.8386, 0.7514], ["Zr", 0.3128, 0.9888, 0.6935], ["Hf", 0.4106, 0.5388, 0.8731], ["O", 0.2246, 0.5813, 0.724], ["Hf", 0.2372, 0.7551, 0.877], ["O", 0.3232, 0.6584, 0.9613], ["Zr", 0.5252, 0.0768, 0.7589], ["Hf", 0.4501, 0.1478, 0.8641], ["O", 0.8346, 0.1694, 0.6653], ["Zr", 0.9702, 0.5995, 0.8039], ["Hf", 0.272, 0.7024, 0.7627]]}, "structure_after_r2scan": {"lattice_angstrom": [[9.228, 5.328, 0.0], [-9.228, 5.328, 0.0], [0.0, 0.0, 43.656]], "sites_fractional": [["Si", 0.002, 0.5013, 0.6274], ["Si", 0.1672, 0.8344, 0.6265], ["Si", 0.0013, 0.0019, 0.6286], ["Si", 0.1703, 0.3362, 0.6274], ["Si", 0.3368, 0.6677, 0.6283], ["Si", 0.3369, 0.1681, 0.6282], ["Si", 0.5004, 0.5009, 0.628], ["Si", 0.6704, 0.8373, 0.6293], ["Si", 0.5004, 0.998, 0.6287], ["Si", 0.6696, 0.3384, 0.6277], ["Si", 0.8363, 0.6694, 0.6272], ["Si", 0.8374, 0.1679, 0.6273], ["C", 0.1691, 0.6674, 0.6138], ["C", 0.336, 0.0016, 0.6134], ["C", 0.1696, 0.168, 0.6144], ["C", 0.3356, 0.502, 0.6132], ["C", 0.5032, 0.8343, 0.6139], ["C", 0.5021, 0.3349, 0.6136], ["C", 0.668, 0.6695, 0.6145], ["C", 0.835, 0.0011, 0.6136], ["C", 0.6684, 0.1686, 0.6146], ["C", 0.8357, 0.5017, 0.6131], ["C", 0.0016, 0.8363, 0.6132], ["C", 0.0021, 0.3347, 0.6133], ["Si", 0.1671, 0.6665, 0.5702], ["Si", 0.3341, 0.0005, 0.5701], ["Si", 0.1672, 0.1666, 0.5705], ["Si", 0.3338, 0.5005, 0.5701], ["Si", 0.5007, 0.8334, 0.5704], ["Si", 0.5002, 0.3334, 0.5702], ["Si", 0.6665, 0.6675, 0.5706], ["Si", 0.8333, 0.9997, 0.5703], ["Si", 0.6666, 0.1669, 0.5705], ["Si", 0.8336, 0.5, 0.57], ["Si", 0.0001, 0.8341, 0.5701], ["Si", 0.0002, 0.3335, 0.57], ["C", 0.1667, 0.5, 0.5558], ["C", 0.3333, 0.8333, 0.5558], ["C", 0.1667, 1.0, 0.5558], ["C", 0.3333, 0.3333, 0.5558], ["C", 0.5, 0.6667, 0.5558], ["C", 0.5, 0.1667, 0.5558], ["C", 0.6667, 0.5, 0.5558], ["C", 0.8333, 0.8333, 0.5558], ["C", 0.6667, 1.0, 0.5558], ["C", 0.8333, 0.3333, 0.5558], ["C", 0.0, 0.6667, 0.5558], ["C", 0.0, 0.1667, 0.5558], ["Si", 0.1667, 0.5, 0.5124], ["Si", 0.3333, 0.8333, 0.5124], ["Si", 0.1667, 1.0, 0.5124], ["Si", 0.3333, 0.3333, 0.5124], ["Si", 0.5, 0.6667, 0.5124], ["Si", 0.5, 0.1667, 0.5124], ["Si", 0.6667, 0.5, 0.5124], ["Si", 0.8333, 0.8333, 0.5124], ["Si", 0.6667, 1.0, 0.5124], ["Si", 0.8333, 0.3333, 0.5124], ["Si", 0.0, 0.6667, 0.5124], ["Si", 0.0, 0.1667, 0.5124], ["C", 0.1667, 0.6667, 0.4979], ["C", 0.3333, 0.0, 0.4979], ["C", 0.1667, 0.1667, 0.4979], ["C", 0.3333, 0.5, 0.4979], ["C", 0.5, 0.8333, 0.4979], ["C", 0.5, 0.3333, 0.4979], ["C", 0.6667, 0.6667, 0.4979], ["C", 0.8333, 0.0, 0.4979], ["C", 0.6667, 0.1667, 0.4979], ["C", 0.8333, 0.5, 0.4979], ["C", 0.0, 0.8333, 0.4979], ["C", 0.0, 0.3333, 0.4979], ["Si", 0.1667, 0.6667, 0.4547], ["Si", 0.3333, 0.0, 0.4547], ["Si", 0.1667, 0.1667, 0.4547], ["Si", 0.3333, 0.5, 0.4547], ["Si", 0.5, 0.8333, 0.4547], ["Si", 0.5, 0.3333, 0.4547], ["Si", 0.6667, 0.6667, 0.4547], ["Si", 0.8333, 0.0, 0.4547], ["Si", 0.6667, 0.1667, 0.4547], ["Si", 0.8333, 0.5, 0.4547], ["Si", 0.0, 0.8333, 0.4547], ["Si", 0.0, 0.3333, 0.4547], ["C", 1.0, 0.5, 0.4404], ["C", 0.1667, 0.8333, 0.4404], ["C", 0.0, 0.0, 0.4404], ["C", 0.1667, 0.3333, 0.4404], ["C", 0.3333, 0.6667, 0.4404], ["C", 0.3333, 0.1667, 0.4404], ["C", 0.5, 0.5, 0.4404], ["C", 0.6667, 0.8333, 0.4404], ["C", 0.5, 1.0, 0.4404], ["C", 0.6667, 0.3333, 0.4404], ["C", 0.8333, 0.6667, 0.4404], ["C", 0.8333, 0.1667, 0.4404], ["Si", 1.0, 0.5, 0.397], ["Si", 0.1667, 0.8333, 0.397], ["Si", 0.0, 0.0, 0.397], ["Si", 0.1667, 0.3333, 0.397], ["Si", 0.3333, 0.6667, 0.397], ["Si", 0.3333, 0.1667, 0.397], ["Si", 0.5, 0.5, 0.397], ["Si", 0.6667, 0.8333, 0.397], ["Si", 0.5, 1.0, 0.397], ["Si", 0.6667, 0.3333, 0.397], ["Si", 0.8333, 0.6667, 0.397], ["Si", 0.8333, 0.1667, 0.397], ["C", 0.1667, 0.6667, 0.3826], ["C", 0.3333, 0.0, 0.3826], ["C", 0.1667, 0.1667, 0.3826], ["C", 0.3333, 0.5, 0.3826], ["C", 0.5, 0.8333, 0.3826], ["C", 0.5, 0.3333, 0.3826], ["C", 0.6667, 0.6667, 0.3826], ["C", 0.8333, 0.0, 0.3826], ["C", 0.6667, 0.1667, 0.3826], ["C", 0.8333, 0.5, 0.3826], ["C", 0.0, 0.8333, 0.3826], ["C", 0.0, 0.3333, 0.3826], ["H", 0.1667, 0.6667, 0.3581], ["H", 0.3333, 0.0, 0.3581], ["H", 0.1667, 0.1667, 0.3581], ["H", 0.3333, 0.5, 0.3581], ["H", 0.5, 0.8333, 0.3581], ["H", 0.5, 0.3333, 0.3581], ["H", 0.6667, 0.6667, 0.3581], ["H", 0.8333, 0.0, 0.3581], ["H", 0.6667, 0.1667, 0.3581], ["H", 0.8333, 0.5, 0.3581], ["H", 0.0, 0.8333, 0.3581], ["H", 0.0, 0.3333, 0.3581], ["Si", 0.9981, 0.4987, 0.9984], ["Si", 0.1604, 0.8284, 0.0015], ["Si", 0.9969, 0.9979, 0.0004], ["Si", 0.1635, 0.3323, 0.0005], ["Si", 0.3298, 0.6625, 0.0005], ["Si", 0.3306, 0.1637, 0.001], ["Si", 0.4952, 0.4981, 0.9999], ["Si", 0.6671, 0.8344, 0.9999], ["Si", 0.4961, 0.9933, 0.9998], ["Si", 0.6638, 0.333, 0.9963], ["Si", 0.8319, 0.6644, 0.9992], ["Si", 0.8314, 0.1649, 0.9994], ["C", 0.1638, 0.6638, 0.0142], ["C", 0.3303, 0.9961, 0.0141], ["C", 0.1645, 0.1651, 0.014], ["C", 0.33, 0.4979, 0.0149], ["C", 0.4974, 0.8296, 0.0145], ["C", 0.4973, 0.3314, 0.0141], ["C", 0.6652, 0.665, 0.0133], ["C", 0.8326, 0.0, 0.015], ["C", 0.6629, 0.164, 0.0124], ["C", 0.8319, 0.4977, 0.013], ["C", 0.9968, 0.8317, 0.0147], ["C", 0.9969, 0.3329, 0.0138], ["Si", 0.1658, 0.6657, 0.0576], ["Si", 0.3331, 0.9993, 0.0577], ["Si", 0.1663, 0.1666, 0.0576], ["Si", 0.3328, 0.4996, 0.0578], ["Si", 0.4997, 0.8327, 0.0576], ["Si", 0.4998, 0.3331, 0.0573], ["Si", 0.6666, 0.6662, 0.0571], ["Si", 0.8331, 1.0, 0.0577], ["Si", 0.6659, 0.1663, 0.0567], ["Si", 0.8329, 0.4991, 0.0567], ["Si", 0.999, 0.8328, 0.0577], ["Si", 0.999, 0.3335, 0.0573], ["C", 0.1667, 0.5, 0.072], ["C", 0.3333, 0.8333, 0.072], ["C", 0.1667, 1.0, 0.072], ["C", 0.3333, 0.3333, 0.072], ["C", 0.5, 0.6667, 0.072], ["C", 0.5, 0.1667, 0.072], ["C", 0.6667, 0.5, 0.072], ["C", 0.8333, 0.8333, 0.072], ["C", 0.6667, 1.0, 0.072], ["C", 0.8333, 0.3333, 0.072], ["C", 0.0, 0.6667, 0.072], ["C", 0.0, 0.1667, 0.072], ["Si", 0.1667, 0.5, 0.1153], ["Si", 0.3333, 0.8333, 0.1153], ["Si", 0.1667, 1.0, 0.1153], ["Si", 0.3333, 0.3333, 0.1153], ["Si", 0.5, 0.6667, 0.1153], ["Si", 0.5, 0.1667, 0.1153], ["Si", 0.6667, 0.5, 0.1153], ["Si", 0.8333, 0.8333, 0.1153], ["Si", 0.6667, 1.0, 0.1153], ["Si", 0.8333, 0.3333, 0.1153], ["Si", 0.0, 0.6667, 0.1153], ["Si", 0.0, 0.1667, 0.1153], ["C", 0.1667, 0.6667, 0.1298], ["C", 0.3333, 0.0, 0.1298], ["C", 0.1667, 0.1667, 0.1298], ["C", 0.3333, 0.5, 0.1298], ["C", 0.5, 0.8333, 0.1298], ["C", 0.5, 0.3333, 0.1298], ["C", 0.6667, 0.6667, 0.1298], ["C", 0.8333, 0.0, 0.1298], ["C", 0.6667, 0.1667, 0.1298], ["C", 0.8333, 0.5, 0.1298], ["C", 0.0, 0.8333, 0.1298], ["C", 0.0, 0.3333, 0.1298], ["Si", 0.1667, 0.6667, 0.173], ["Si", 0.3333, 0.0, 0.173], ["Si", 0.1667, 0.1667, 0.173], ["Si", 0.3333, 0.5, 0.173], ["Si", 0.5, 0.8333, 0.173], ["Si", 0.5, 0.3333, 0.173], ["Si", 0.6667, 0.6667, 0.173], ["Si", 0.8333, 0.0, 0.173], ["Si", 0.6667, 0.1667, 0.173], ["Si", 0.8333, 0.5, 0.173], ["Si", 0.0, 0.8333, 0.173], ["Si", 0.0, 0.3333, 0.173], ["C", 1.0, 0.5, 0.1873], ["C", 0.1667, 0.8333, 0.1873], ["C", 0.0, 0.0, 0.1873], ["C", 0.1667, 0.3333, 0.1873], ["C", 0.3333, 0.6667, 0.1873], ["C", 0.3333, 0.1667, 0.1873], ["C", 0.5, 0.5, 0.1873], ["C", 0.6667, 0.8333, 0.1873], ["C", 0.5, 1.0, 0.1873], ["C", 0.6667, 0.3333, 0.1873], ["C", 0.8333, 0.6667, 0.1873], ["C", 0.8333, 0.1667, 0.1873], ["Si", 1.0, 0.5, 0.2307], ["Si", 0.1667, 0.8333, 0.2307], ["Si", 0.0, 0.0, 0.2307], ["Si", 0.1667, 0.3333, 0.2307], ["Si", 0.3333, 0.6667, 0.2307], ["Si", 0.3333, 0.1667, 0.2307], ["Si", 0.5, 0.5, 0.2307], ["Si", 0.6667, 0.8333, 0.2307], ["Si", 0.5, 1.0, 0.2307], ["Si", 0.6667, 0.3333, 0.2307], ["Si", 0.8333, 0.6667, 0.2307], ["Si", 0.8333, 0.1667, 0.2307], ["C", 0.1667, 0.6667, 0.2451], ["C", 0.3333, 0.0, 0.2451], ["C", 0.1667, 0.1667, 0.2451], ["C", 0.3333, 0.5, 0.2451], ["C", 0.5, 0.8333, 0.2451], ["C", 0.5, 0.3333, 0.2451], ["C", 0.6667, 0.6667, 0.2451], ["C", 0.8333, 0.0, 0.2451], ["C", 0.6667, 0.1667, 0.2451], ["C", 0.8333, 0.5, 0.2451], ["C", 0.0, 0.8333, 0.2451], ["C", 0.0, 0.3333, 0.2451], ["H", 0.1667, 0.6667, 0.2697], ["H", 0.3333, 0.0, 0.2697], ["H", 0.1667, 0.1667, 0.2697], ["H", 0.3333, 0.5, 0.2697], ["H", 0.5, 0.8333, 0.2697], ["H", 0.5, 0.3333, 0.2697], ["H", 0.6667, 0.6667, 0.2697], ["H", 0.8333, 0.0, 0.2697], ["H", 0.6667, 0.1667, 0.2697], ["H", 0.8333, 0.5, 0.2697], ["H", 0.0, 0.8333, 0.2697], ["H", 0.0, 0.3333, 0.2697], ["N", 0.6716, 0.8505, 0.9608], ["Hf", 0.2494, 0.156, 0.7585], ["O", 0.9633, 0.8888, 0.8385], ["O", 0.3416, 0.6105, 0.9056], ["Zr", 0.0825, 0.4011, 0.6972], ["O", 0.5522, 0.4848, 0.7776], ["O", 0.3573, 0.9322, 0.8433], ["O", 0.1986, 0.0021, 0.7281], ["N", 0.5004, 0.9927, 0.6687], ["O", 0.9572, 0.2547, 0.9026], ["N", 0.6963, 0.05, 0.725], ["N", 0.3993, 0.1396, 0.7821], ["O", 0.0272, 0.6914, 0.7182], ["O", 0.4101, 0.8937, 0.904], ["Hf", 0.674, 0.6668, 0.7536], ["O", 0.9678, 0.0009, 0.8975], ["O", 0.8632, 0.8466, 0.7269], ["O", 0.8401, 0.162, 0.962], ["Zr", 0.6969, 0.4918, 0.8687], ["N", 0.1502, 0.7673, 0.7818], ["O", 0.4661, 0.8711, 0.7855], ["Hf", 0.8973, 0.9855, 0.8058], ["O", 0.4933, 0.4891, 0.6652], ["O", 0.9906, 0.0041, 0.6659], ["Hf", 0.8613, 0.2465, 0.7538], ["O", 0.5151, 0.3074, 0.8411], ["O", 0.4709, 0.9631, 0.9614], ["O", 0.2445, 0.0912, 0.8535], ["O", 0.3733, 0.863, 0.7249], ["O", 0.4794, 0.4897, 0.9627], ["O", 0.9774, 0.4172, 0.8384], ["Hf", 0.5246, 0.884, 0.83], ["O", 0.5304, 0.7, 0.7298], ["Zr", 0.4956, 0.7969, 0.9345], ["Hf", 0.6739, 0.1678, 0.6908], ["N", 0.0816, 0.996, 0.7849], ["O", 0.1506, 0.8394, 0.9053], ["O", 0.5226, 0.4425, 0.8968], ["O", 0.0921, 0.7183, 0.842], ["Hf", 0.4934, 0.8014, 0.6963], ["O", 0.9977, 0.4971, 0.6655], ["O", 0.7414, 0.8359, 0.7815], ["O", 0.8449, 0.6653, 0.8934], ["Hf", 0.8491, 0.0129, 0.9371], ["Zr", 0.7976, 0.8273, 0.8728], ["O", 0.9907, 0.4412, 0.7776], ["Zr", 0.4867, 0.3589, 0.6982], ["Zr", 0.8419, 0.2492, 0.8665], ["O", 0.8518, 0.6713, 0.9617], ["Hf", 0.166, 0.9224, 0.8215], ["O", 0.2638, 0.5487, 0.7931], ["O", 0.5058, 0.1711, 0.716], ["O", 0.1595, 0.3393, 0.9631], ["O", 0.1727, 0.8425, 0.6638], ["Zr", 0.3149, 0.9768, 0.9348], ["O", 0.8639, 0.3604, 0.7147], ["O", 0.6174, 0.6318, 0.857], ["Hf", 0.4916, 0.3379, 0.9386], ["O", 0.1522, 0.8225, 0.963], ["O", 0.9909, 0.9966, 0.9627], ["O", 0.7224, 0.9083, 0.8381], ["O", 0.7052, 0.3128, 0.8829], ["Zr", 0.9858, 0.6674, 0.9314], ["O", 0.8587, 0.6499, 0.7732], ["O", 0.076, 0.5679, 0.9015], ["N", 0.6526, 0.3391, 0.9579], ["O", 0.3482, 0.672, 0.666], ["O", 0.6747, 0.8521, 0.6682], ["O", 0.683, 0.8791, 0.9028], ["Hf", 0.8628, 0.5486, 0.6957], ["O", 0.7698, 0.4928, 0.8249], ["O", 0.3301, 0.1523, 0.9626], ["O", 0.6786, 0.5128, 0.7184], ["O", 0.3351, 0.3183, 0.7275], ["O", 0.8424, 0.6656, 0.664], ["Zr", 0.8675, 0.0025, 0.7003], ["O", 0.2383, 0.3385, 0.9012], ["Zr", 0.1246, 0.171, 0.8731], ["Zr", 0.1016, 0.3689, 0.8117], ["O", 0.9744, 0.1658, 0.8423], ["O", 0.9728, 0.1878, 0.7839], ["O", 0.3896, 0.7014, 0.8516], ["O", 0.6745, 0.3467, 0.6666], ["O", 0.0138, 0.5126, 0.9596], ["Zr", 0.1416, 0.4399, 0.9278], ["O", 0.1715, 0.3461, 0.6646], ["O", 0.3496, 0.1675, 0.6665], ["O", 0.6319, 0.09, 0.8498], ["N", 0.6871, 0.2263, 0.7771], ["Zr", 0.5867, 0.3404, 0.7968], ["O", 0.2519, 0.3745, 0.8429], ["O", 0.4057, 0.1525, 0.9069], ["O", 0.9998, 0.2035, 0.7203], ["Hf", 0.0252, 0.8171, 0.7512], ["Zr", 0.3122, 0.9796, 0.6923], ["Hf", 0.4033, 0.5172, 0.8725], ["O", 0.2045, 0.5492, 0.7264], ["Hf", 0.2346, 0.7364, 0.8774], ["O", 0.3279, 0.658, 0.9624], ["Zr", 0.5143, 0.0538, 0.758], ["Hf", 0.4682, 0.1339, 0.8652], ["O", 0.838, 0.166, 0.6656], ["Zr", 0.9677, 0.583, 0.8046], ["Hf", 0.2747, 0.6874, 0.7624]]}, "definitions": "The barrier for holes is the channel's valence edge less the insulator's, and that for electrons is the insulator's conduction edge less the channel's. By our own rule, the glass's valence edge passes over one filled level for every 20 anions, which in oxides usually puts it 0.2 to 0.7 eV under the highest, and with nitrogen can put it further. Its conduction edge passes over up to as many empty levels that are spread over fewer than ten atoms.", "run_times": ["r²SCAN and HSE06 on the channel's crystal (8 atoms): 8 s on 16 vCPUs (Intel Xeon).", "melt, quench and vibrations of the glass with PET-MAD, 6 runs (99 atoms): 913 to 2,389 s each on 4 vCPUs (AMD EPYC, Intel Xeon).", "r²SCAN relaxation of the glass in the DFT code, 6 runs (99 atoms): 178 to 610 s each on 16 vCPUs (Intel Xeon).", "levels of the glass in the DFT code, once with HSE06 and twice with dielectric-dependent PBE0, 6 runs (99 atoms): 324 to 1,142 s each on 16 vCPUs (AMD EPYC, Intel Xeon).", "melt and quench of the insulator on the channel with PET-MAD, 10 runs (272 atoms): 1,339 to 4,068 s each on 16 vCPUs (AMD EPYC).", "r²SCAN relaxation of the stack in the DFT code, 10 runs (368 atoms): 256 to 518 s each on 16 vCPUs (Intel Xeon)."]}